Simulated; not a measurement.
{"formula": "Sr7Nb6O21", "space_group": "R-3", "property": "plasma frequency and Fermi velocity", "method": {"name": "r²SCAN", "program": "The DFT code and BoltzTraP2 26.3.1", "known_error": "In our tests on 28 metals, its plasma frequencies missed the measured ones by 13% in the median and were mostly too high, most of all in the magnets Fe and FeSn, at 1.7 and 2.6 times the measured."}, "notes": ["BoltzTraP2 interpolated the bands from 1806 irreducible k-points. The sums over the Fermi surface are at 300 K, without spin–orbit coupling. The plasma frequency is Drude's, unscreened. All electrons are taken to have one mean free path λ, which isn't calculated. Correlations that make electrons heavier are left out."], "caution": "Some of these results are doubtful; see the notes after them.", "values": {"plasma_frequency_eV": 1.84, "rms_fermi_velocity_1e5_m_per_s": 3.86, "resistivity_times_mean_free_path_1e-16_ohm_m2": 56.4, "lowest_plasma_frequency_eV": 0.05, "highest_plasma_frequency_eV": 2.25, "resistivity_times_mean_free_path_along_best_axis_1e-16_ohm_m2": 37.6, "resistivity_times_mean_free_path_along_worst_axis_1e-16_ohm_m2": null}, "structure": {"cell": {"a": 5.679, "c": 48.532}, "sites": [["Sr", "3a", 0, 0, 0], ["Sr", "6c", 0, 0, 0.1525], ["Sr", "6c", 0, 0, 0.2327], ["Sr", "6c", 0, 0, 0.3837], ["Nb", "6c", 0, 0, 0.0728], ["Nb", "6c", 0, 0, 0.3095], ["Nb", "6c", 0, 0, 0.457], ["O", "9e", 0.5, 0, 0], ["O", "18f", 0.0048, 0.4623, 0.2398], ["O", "18f", 0.001, 0.4387, 0.1404], ["O", "18f", 0.0054, 0.5244, 0.6196]], "relaxed_in": "r²SCAN", "starting_structure": "a measured one from the Crystallography Open Database"}, "ground_state": {"method": "r²SCAN", "program": "dft", "energy_above_hull_meV_per_atom": 0, "magnetic_order": "none"}, "notes_on_the_results": {"notes": ["The plasma frequency is 2.25 eV in the ab plane and 0.05 along c, with a root mean square of 1.84.", "The resistivity times λ is 37.6 × 10⁻¹⁶ Ω m² in the ab plane and 79000 along c, with a harmonic mean of 56.4. A product of over 999 isn't given as a value, since it is only rough, and the k-mesh's noise can make it far too low.", "A plasma frequency under 0.2 eV may be mostly the k-mesh's noise.", "The remaining notes are on the crystal's structure and ground state.", "The ground state's Fermi level lies about 0.4 eV above a gap of about 3.0 eV, with 2 electrons between them for every 34 atoms."]}, "run_times": {"this_property": ["r²SCAN single point with band energies, 10 runs (34 atoms, 98 k-points): from 18 s (bands at 29 k-points) to 3.5 min (bands at 903 k-points) on 16 vCPUs (AMD EPYC), summing to 16 min.", "BoltzTraP2, band interpolation and Boltzmann transport, 5 runs (34 atoms): from 2 s (3 bands, 29 irreducible k-points) to 18 s (4 bands, 1,806 irreducible k-points) on 4 vCPUs (AMD EPYC), summing to 29 s.", "Together these used 4.4 vCPU-hours."]}}